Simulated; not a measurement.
{"formula": "Cu2MoO5", "space_group": "C2/m", "property": "surface energy and band edges", "of": {"face": "(1 0 0)", "termination": "2 O, with Cu at 0.76 Å beneath it as cut"}, "method": {"name": "r²SCAN on a slab", "program": "dft", "known_error": "Magnets with a gap are untested, and on ten faces of other crystals ionisation energies were on average 0.8 eV too low in r²SCAN and 0.4 eV off in HSE06, and up to 1.7 and 1.1 too low."}, "notes": ["Those differ slightly, which adds to the error of any difference between the runs, and can by itself fail a check.", "The slab was started in the crystal's magnetic order, and no other was tried at the face.", "The band edges are the crystal's own, and leave out the face's states in the gap.", "The moments are sizes, for each element's outermost atoms, however deep those lie. Each is within a sphere whose radius is about 0.4 of its atom's shortest bond, so a change in that bond at the face changes the value by that alone.", "The cut isn't flat, but goes round some atoms.", "The cut breaks 11.4 Cu–O (1.92 to 1.99 Å) bonds per nm², for the two new faces together.", "The slab's atoms weren't shaken in DFT, so any distortion that orders the orbitals at the face may have been missed. In our tests with a U on six faces whose ions have a choice of orbitals, shaking lowered two surface energies, by 12 and 23%.", "The slab is bare and stoichiometric. A learned potential (PET-OMat) chose its cut and starting positions, from which r²SCAN relaxed it, with its middle held. A reconstruction may have been missed.", "The remaining notes are on the crystal's structure and ground state.", "r²SCAN can choose the wrong magnetic order, or give one to a crystal that really has none."], "caution": "The crystal's structure or ground state is in some doubt; see the notes after the results.", "values": {"surface_energy_J_per_m2": 0.6, "ionisation_energy_eV": 6.19, "electron_affinity_eV": 5.19, "gap_at_face_eV": 0.48, "empty_surface_states_below_conduction_bottom_eV": 0.52, "tensile_surface_stress_averaged_over_directions_N_per_m": 1.8, "outer_atoms_move_out_from_slab_middle_A": {"O": -0.14}, "moment_within_spheres_of_topmost_atoms_μB": {"Cu": 0.58}, "their_moment_within_spheres_in_the_crystal_μB": {"Cu": 0.63}}, "structure": {"cell": {"a": 9.504, "b": 6.497, "c": 8.074, "beta": 121.23}, "sites": [["Cu", "4e", 0.25, 0.25, 0], ["Cu", "4i", 0.0578, 0, 0.1992], ["Mo", "4i", 0.4089, 0, 0.69], ["O", "4i", 0.1548, 0, 0.0345], ["O", "4i", 0.2584, 0, 0.4409], ["O", "4i", 0.319, 0, 0.8304], ["O", "8j", 0.0361, 0.2748, 0.7523]], "relaxed_in": "r²SCAN", "starting_structure": "a calculated one from the Open Quantum Materials Database", "slab": {"atoms": 96, "thickness_A": 24.4, "surface_cell": {"a": 6.5, "b": 8.07, "gamma": 90.0}}}, "ground_state": {"method": "r²SCAN", "program": "dft", "energy_above_hull_meV_per_atom": 31, "magnetic_order": "antiferromagnetic"}, "notes_on_the_results": {"notes": ["A calculation of the band edges in HSE06 failed.", "The remaining notes are on the crystal's structure and ground state.", "In its magnetic order, a distortion shifts atoms by up to 0.02 Å, which is averaged out in the structure that is given.", "Without a U, the gap in r²SCAN of a compound with moments on an open d shell can be several times too narrow."]}, "run_times": {"this_property": ["The learned potential PET-OMat, first guess at the structure, which DFT may not use (32 atoms): 15 s on 4 vCPUs (AMD EPYC).", "The learned potential PET-OMat, screening and relaxations of candidate slabs, 4 runs: from 2.2 min (at most 96 atoms, 1 face) to 13 min (at most 195 atoms, 6 faces) on 16 vCPUs (AMD EPYC), summing to 32 min.", "r²SCAN relaxation in a fixed cell, 6 runs (spin-polarised, cell with vacuum): from 82 s (64 atoms, 6 k-points, 7 steps) to 14 min (160 atoms, 9 k-points, 7 steps) on 16 vCPUs (AMD EPYC), summing to 33 min.", "r²SCAN single point, 15 runs (spin-polarised): from 18 s (32 atoms, 30 k-points) to 9.8 min (160 atoms, 12 k-points, cell with vacuum) on 16 vCPUs (AMD EPYC), summing to 41 min.", "r²SCAN single point, 2 runs (160 atoms, 42 k-points, spin-polarised, cell with vacuum): 36 to 37 min each on 32 vCPUs (Intel Xeon).", "r²SCAN single point with band energies, 4 runs (spin-polarised): from 18 s (32 atoms, 24 k-points, bands at 1 k-point) to 16 min (160 atoms, 12 k-points, bands at 17 k-points, cell with vacuum) on 16 vCPUs (AMD EPYC), summing to 31 min.", "HSE06 single point with band energies (32 atoms, 24 k-points, bands at 3 k-points, spin-polarised): 77 s on 32 vCPUs (AMD EPYC).", "HSE06 single point (64 atoms, 6 k-points, spin-polarised, cell with vacuum): 69 min on 32 vCPUs (AMD EPYC).", "HSE06 single point, with its SCF unconverged (96 atoms, 4 k-points, spin-polarised, cell with vacuum): 41 min on 32 vCPUs (Intel Xeon).", "HSE06 single point, out of memory (96 atoms, 4 k-points, spin-polarised, cell with vacuum): 65 s on 16 vCPUs (AMD EPYC).", "r²SCAN single point, with its SCF unconverged (160 atoms, 6 k-points, spin-polarised, cell with vacuum): 83 min on 16 vCPUs (AMD EPYC).", "r²SCAN single point (160 atoms, 6 k-points, spin-polarised, cell with vacuum): 3.0 h on 32 vCPUs (Intel Xeon).", "HSE06 single point, unfinished (64 atoms, 6 k-points, spin-polarised, cell with vacuum): 6.0 h on 16 vCPUs (AMD EPYC).", "Together these used 349 vCPU-hours.", "These runs were for 4 cuts of its faces together."]}}